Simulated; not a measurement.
{"formula": "ZrPdSi3", "space_group": "P2/m", "property": "relaxed structure and formation energy", "method": {"name": "r²SCAN", "program": "dft", "known_error": "On alloys and other crystals with few anions or none in our tests, it missed measured formation enthalpies by 0.05 eV per atom and volumes by 1.5% on average. Its competing phases and elements may have used any of our builds. Put on one zero, their energies agreed within 0.13 meV per atom in nine of ten, but about one magnetic run in fifty ended in another state."}, "notes": ["A learned potential took the relaxation's first steps, and DFT finished it. No distortion of lower symmetry was looked for, except any that an order of spins or orbitals brings, so the crystal may be unstable against one.", "The hull is built from a list of measured and predicted phases of these elements, in the same method. Most of those were relaxed by a learned potential and then loosely by DFT, which in a few left the potential's cell as it was.", "In our tests the cohesive energies of 22 transition metals missed by 0.4 eV per atom on average, and a compound carries its elements' errors in proportion.", "The states at the Fermi level are averaged over about 0.1 eV.", "A label such as Si1 counts that element's sites, in the structure's order.", "The formation energy is relative to ω-Zr (lower in r²SCAN than its usual form), fcc Pd (ferromagnetic in r²SCAN, unlike the real metal; the moments lower that metal by about 10 meV per Pd atom) and diamond Si.", "Our list of phases has no other structure of this formula, so none was compared."], "structure": {"cell": {"a": 4.103, "b": 3.806, "c": 10.743, "beta": 99.98}, "sites": [["Zr", "2m", 0.1883, 0, 0.3577], ["Pd", "2n", 0.3546, 0.5, 0.7717], ["Si", "2m", 0.4522, 0, 0.1042], ["Si", "2n", 0.073, 0.5, 0.1114], ["Si", "2n", 0.2749, 0.5, 0.5535]], "relaxed_in": "r²SCAN", "before_relaxation": {"source": "a calculated one from the Alexandria database", "space_group": "P2/m", "cell": {"a": 4.101, "b": 3.824, "c": 10.837, "beta": 100.2}, "sites": [["Zr", "2m", 0.1873, 0, 0.3581], ["Pd", "2n", 0.3599, 0.5, 0.7715], ["Si", "2m", 0.4489, 0, 0.103], ["Si", "2n", 0.0651, 0.5, 0.1103], ["Si", "2n", 0.2756, 0.5, 0.5535]]}}, "values": {"formation_energy_eV_per_atom": -0.527, "energy_above_hull_meV_per_atom": 98, "cohesive_energy_eV_per_atom": 5.29, "band_gap_eV": 0.0, "states_at_fermi_level_per_eV_per_atom": 0.22, "unenhanced_sommerfeld_coefficient_mJ_per_K2_per_mol_of_atoms": 0.53, "density_g_per_cm3": 5.67, "volume_Å3_per_atom": 16.52, "magnetic_order": "none", "dimensions_of_bonding": 3, "is_polar": false, "nearest_neighbours_Å": {"Pd–Si": 2.31, "Si–Si": 2.34, "Zr–Si": 2.81}, "neighbours": {"Zr": "9 Si at 2.81 to 3.23 Å, 4 Pd (2 at 3.07 and 2 at 3.16 Å) and 2 Zr at 3.63 and 3.66 Å", "Pd": "5 Si at 2.31 to 2.46 Å and 4 Zr (2 at 3.07 and 2 at 3.16 Å)", "Si1": "3 Si (1 at 2.34 and 2 at 2.47 Å), 2 Pd at 2.38 Å and 1 Zr at 3.10 Å", "Si2": "2 Pd at 2.33 and 2.46 Å, 3 Si (1 at 2.36 and 2 at 2.47 Å) and 2 Zr at 3.23 Å [2 more Si at 3.17 Å]", "Si3": "1 Pd at 2.31 Å, 2 Si at 2.34 and 2.35 Å and 6 Zr (2 at 2.81, 2 at 2.94 and 2 at 2.96 Å)"}, "shortest_distances_of_other_pairs_Å": {"Pd–Pd": 3.81}, "lowest_mixture_of_other_formulas": [{"formula": "ZrPdSi", "space_group": "Pnma", "share_of_atoms": 0.6, "formation_energy_eV_per_atom": -1.042, "structure_is_from": "the Materials Project"}, {"formula": "Si", "share_of_atoms": 0.4}], "energy_above_that_mixture_meV_per_atom": 98}, "notes_on_the_results": {"notes": ["No lower state came from starting with parallel spins.", "Its electrons could fill whole bands, but these overlap the next by at least 0.81 eV."]}, "run_times": {"relaxation_and_ground_state": ["The learned potential PET-MAD, first guess at the structure, which DFT may not use (10 atoms): 12 s on 4 vCPUs (AMD EPYC).", "r²SCAN single point, 2 runs (10 atoms): 13 s (210 k-points, light settings) and 19 s (60 k-points, spin-polarised) on 4 vCPUs (Intel Xeon).", "r²SCAN single point, 3 runs (10 atoms): from 8 s (528 k-points) to 20 s (210 k-points, spin-polarised, light settings) on 16 vCPUs, summing to 43 s.", "r²SCAN relaxation, 2 runs (10 atoms): 22 s (240 k-points, 6 steps) and 23 s (528 k-points, 4 steps) on 16 vCPUs (Intel Xeon).", "r²SCAN single point with band energies (10 atoms, 288 k-points, bands at 374 k-points): 19 s on 16 vCPUs (Intel Xeon).", "Together these used 31 vCPU-minutes."]}}